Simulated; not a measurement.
{"material": "amorphous Sn₅₁Zn₂₂W₂₀Ga₇ oxide", "nominal_atomic_percent": {"Ga": 2.38, "O": 66.04, "Sn": 17.32, "W": 6.79, "Zn": 7.47}, "how_its_cells_were_made": "The learned potential PET-MAD-S 1.6 cooled 6 melts of about 100 atoms (starting temperature 3000 to 3600 K) at 66 to 80 K/ps, with its pressure corrected to DFT's, to 45% of their starting temperature, and then to 300 K in a few ps. VASP, in r²SCAN+rVV10 without spin, then relaxed each glass's atoms and volume at 0 K. Springs kept the hot anions from pairing. So fast a quench leaves more disorder than a real glass has, and the composition may really crystallise or unmix.", "cell": "Number 5 of 6. One cell's values scatter about the glass's.", "atoms_in_the_cell": {"Ga": 2, "O": 65, "Sn": 17, "W": 7, "Zn": 7}, "structure": {"method": "A learned potential's quench, last relaxed in r²SCAN+rVV10 by our DFT code.", "cubic_cell_side_angstrom": 10.864, "positions_angstrom": {"Ga": [[6.25, 4.02, 4.85], [8.01, 10.66, 6.63]], "O": [[1.66, 8.61, 10.8], [1.8, 10.76, 4.71], [9.97, 5.85, 2.85], [6.6, 1.64, 3.52], [8.19, 1.45, 5.68], [2.85, 0.28, 10.83], [8.15, 7.39, 4.79], [1.34, 10.1, 7.26], [10.54, 6.53, 5.33], [4.86, 3.52, 3.54], [3.39, 7.11, 6.35], [8.91, 4.3, 0.39], [10.44, 3.84, 4.58], [0.74, 1.84, 6.54], [2.98, 3.24, 6.29], [10.07, 9.83, 0.36], [9.68, 6.97, 0.14], [4.82, 8.22, 4.3], [0.7, 3.47, 1.44], [3.89, 1.04, 7.94], [4.5, 8.23, 0.19], [7.71, 4.52, 5.86], [7.39, 4.62, 3.32], [7.54, 10.06, 4.82], [8.78, 6.36, 7.73], [2.12, 5.49, 4.54], [0.41, 5.11, 9.96], [3.58, 2.71, 1.33], [4.08, 4.89, 8.22], [6.65, 2.06, 0.96], [3.81, 6.35, 2.64], [10.77, 8.63, 2.8], [1.89, 2.75, 4.08], [2.25, 8.03, 4.26], [5.22, 10.56, 1.46], [5.52, 10.7, 9.72], [5.12, 5.57, 5.1], [5.94, 6.53, 9.13], [7.65, 8.72, 10.07], [9.0, 2.47, 2.78], [5.94, 4.8, 0.96], [3.59, 9.44, 8.82], [6.41, 0.26, 7.41], [10.34, 0.93, 4.39], [2.62, 3.09, 9.43], [10.8, 8.04, 8.36], [9.61, 3.21, 8.25], [0.93, 4.9, 7.41], [4.08, 0.69, 3.59], [8.45, 1.16, 9.71], [5.77, 3.1, 9.19], [10.22, 9.4, 5.45], [2.83, 9.29, 2.04], [0.43, 1.45, 9.88], [9.74, 0.31, 7.43], [1.27, 6.42, 1.67], [5.4, 2.67, 5.98], [5.58, 8.56, 7.28], [8.01, 8.24, 2.03], [3.44, 5.42, 10.86], [2.64, 6.97, 8.92], [8.72, 10.65, 2.71], [0.98, 0.92, 1.78], [8.14, 8.9, 7.2], [4.09, 10.23, 5.93]], "Sn": [[1.7, 8.69, 8.75], [1.99, 2.18, 0.28], [2.17, 5.02, 9.05], [3.0, 7.19, 0.97], [0.19, 2.37, 3.08], [8.9, 5.33, 4.55], [5.3, 4.92, 9.99], [7.53, 3.68, 1.6], [10.57, 5.23, 0.95], [8.94, 8.95, 3.75], [1.19, 3.89, 5.73], [3.79, 2.31, 4.67], [0.94, 9.83, 1.43], [3.43, 9.71, 4.0], [0.76, 6.86, 3.61], [4.35, 2.93, 7.75], [9.74, 7.8, 6.72]], "W": [[3.75, 6.61, 4.7], [4.78, 10.32, 7.56], [0.52, 0.16, 5.92], [4.32, 10.05, 0.06], [9.87, 1.57, 8.8], [8.2, 1.1, 3.91], [8.84, 8.49, 0.46]], "Zn": [[10.0, 5.14, 8.45], [4.43, 7.05, 8.01], [4.16, 4.49, 1.98], [7.36, 7.56, 8.45], [6.56, 1.51, 10.01], [6.48, 8.36, 5.49], [5.07, 1.64, 2.05]]}}, "density": {"method": "The volume that VASP's r²SCAN+rVV10 gave after the learned potential's quench.", "known_error": "It was 4% from the measured density (root mean square) in 45 oxide glasses and dense films.", "g_per_cm3": 6.4}, "thermal_conductivity": {"method": "Calculated by the harmonic theory of Allen and Feldman, in r²SCAN+rVV10 without spin, by our plane-wave PAW DFT code. That relaxed the cell's atoms again at its volume, to 0.003 eV/Å, and found its force constants by perturbation theory, at 500 eV and Γ. They were interpolated to 4×4×4 wavevectors, with the long-ranged forces of the Born charges. A mode's diffusivity sums its couplings to the others by the heat flux, and we gave that sum's delta function a Gaussian's standard deviation of 1.1 meV, which is four spacings of the lower half of the modes. The modes have Bose–Einstein statistics, and the structure is frozen at every temperature. Anharmonicity, the long free paths of sound waves, any electrons' heat and a film's interfaces are left out.", "known_error": "It usually reads low, and it failed its check on films. For about 55 bulk oxide glasses at room temperature, it gave a median 0.8 of the measured value, and 0.65 to 1.1 for eight in ten. About a quarter of those were measured as diffusivities, which we multiplied by our own heat capacities. For 19 oxide and nitride films the median was 0.8 too, but that range was 0.5 to 1.6, and it predicted the changes between one laboratory's films no better than assuming none. In–Zn and In–Ga–Zn oxides read 0.45 to 0.75, and no oxide of Hf or Zr could be checked. Other temperatures are nearly unchecked, and the cold values can be much lower still, as Si₃N₄'s was at 100 K.", "at_300_k_w_per_m_k": 0.709, "along_x_y_and_z_at_300_k_w_per_m_k": [0.707, 0.721, 0.699], "by_temperature_w_per_m_k": {"100 K": 0.403, "150 K": 0.529, "200 K": 0.612, "250 K": 0.669, "300 K": 0.709, "400 K": 0.759, "500 K": 0.787, "600 K": 0.804}}, "dielectric_response": {"method": "Perturbation theory in r²SCAN+rVV10 by our DFT code, on a shifted 2×2×2 mesh, with the ions' part from the harmonic modes at Γ. One soft mode can dominate that part in a cell.", "known_error": "These weren't themselves checked against measurements. In 356 oxide cells both constants were a median 2% above those of a method in VASP, whose static constant erred by about 25% against measured oxides. That one was 1.6 to 1.8 times too high for five of nine films with much La or Zr, and only 0.4 to 0.6 of the four highest measured constants, those of Nb₂O₅, SrTa₂O₆, LaLuO₃ and a bismuth borate.", "electronic_dielectric_constant": 4.07, "static_dielectric_constant": 15.1, "mean_born_charges_e": {"Ga": 3.32, "O": -2.03, "Sn": 4.17, "W": 5.35, "Zn": 2.39}}, "run_times": ["r²SCAN+rVV10 relaxation, perturbation theory with a field and Allen–Feldman sums in our DFT code (98 atoms): 631 s on 16 vCPUs (AMD EPYC)."]}